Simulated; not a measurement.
{"formula": "CrCo2Rh9", "space_group": "P4/mmm", "property": "magnetic ground state among collinear orders", "method": {"name": "r²SCAN", "program": "dft", "known_error": "On metals of V to Ni other than oxides and halides in our tests, it told rightly whether a magnet has a net moment or is an antiferromagnet in 82 of 96, made strong magnets' net moments 14% too large on average, and gave moments to 13 of 22 that have no magnetic order. Its competing phases and elements may have used any of our builds. Put on one zero, their energies agreed within 0.13 meV per atom in nine of ten, but about one magnetic run in fifty ended in another state."}, "notes": ["The moments are spins alone, and a site's is that within a sphere whose radius is about 0.4 of its atom's shortest bond.", "A label such as Rh1 counts that element's sites, in the structure's order.", "Moments that are too large can reverse the polarisation's sign, as they do in iron.", "r²SCAN puts the magnetic metals Cr, Fe and Co too low in energy beside many of their compounds, so one that has been made can seem unstable, most of all where that element is among its competing phases.", "In our tests r²SCAN made most magnetic metals' net moments too large, a few by over half. A weak moment can be several times too large, and even a large one may not be real."], "caution": "Some of these results are doubtful; see the notes after them.", "values": {"magnetic_order": "ferrimagnetic", "kind_of_order_is_decided_in_this_method": true, "net_moment_μB_per_formula_unit": 5.08, "magnetisation_T": 0.37, "site_moments_μB": {"Cr": -2.75, "Co": 2.24, "Rh1": 0.28, "Rh2": 0.57, "Rh3": 0.41, "Rh4": 0.42}, "spin_polarisation_at_fermi_level_percent": -33, "list_of_orders": [{"order": "the ground state's order (spins opposed in none of the Co–Co pairs at 3.73 Å, none of the Cr–Cr pairs at 3.76 Å and all of the Co–Cr pairs at 3.79 Å)", "energy_meV_per_magnetic_atom": -96}, {"order": "spins opposed in all of the Co–Co pairs at 3.73 Å, none of the Cr–Cr pairs at 3.76 Å and all of the Co–Cr pairs at 3.79 Å", "energy_meV_per_magnetic_atom": -38}, {"order": "spins opposed in none of the Co–Co pairs at 3.73 Å, all of the Cr–Cr pairs at 3.76 Å and none of the Co–Cr pairs at 3.79 Å", "energy_meV_per_magnetic_atom": -15.4}, {"order": "parallel spins", "energy_meV_per_magnetic_atom": 0}]}, "structure": {"cell": {"a": 3.775, "c": 11.246}, "sites": [["Cr", "1a", 0, 0, 0], ["Co", "2g", 0, 0, 0.335], ["Rh", "1c", 0.5, 0.5, 0], ["Rh", "2e", 0, 0.5, 0.5], ["Rh", "2h", 0.5, 0.5, 0.3337], ["Rh", "4i", 0, 0.5, 0.1692]], "relaxed_in": "r²SCAN", "starting_structure": "a calculated one from the Alexandria database"}, "ground_state": {"method": "r²SCAN", "program": "dft", "energy_above_hull_meV_per_atom": 20}, "notes_on_the_results": {"notes": ["By their coarse meshes of k-points, the list's energies can be several meV off.", "The polarisation is averaged over about 0.1 eV, and is negative since it favours the minority spin.", "Spins are parallel out to 3.71 Å, and opposed in all of the Co–Cr pairs at 3.77 Å and in none of the Co–Co pairs at 3.77 Å.", "This is the lowest state found from 15 collinear starts. The list's distances and energies, per Cr or Co atom, are from rougher runs with fewer k-points, on the structure relaxed from parallel spins. With the two compared states relaxed and with the full k-points, this state lies 103 meV per Cr or Co atom below parallel spins. The list leaves out further states, from −7.0 up."]}}